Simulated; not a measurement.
{"formula": "Ba4AuO", "space_group": "I4_1/a", "property": "plasma frequency and Fermi velocity", "method": {"name": "r²SCAN", "program": "The DFT code and BoltzTraP2 26.3.1", "known_error": "In our tests on 28 metals, its plasma frequencies missed the measured ones by 13% in the median and were mostly too high, most of all in the magnets Fe and FeSn, at 1.7 and 2.6 times the measured."}, "notes": ["BoltzTraP2 interpolated the bands from 534 irreducible k-points. The sums over the Fermi surface are at 300 K, without spin–orbit coupling. The plasma frequency is Drude's, unscreened. All electrons are taken to have one mean free path λ, which isn't calculated. Correlations that make electrons heavier are left out.", "These are the figures of the magnetic order that is given, and can change much with that order."], "structure": {"origin_choice": 2, "cell": {"a": 7.467, "c": 17.476}, "sites": [["Ba", "16f", 0.1562, 0.0044, 0.3049], ["Au", "4a", 0, 0.25, 0.125], ["O", "4b", 0, 0.25, 0.625]], "relaxed_in": "r²SCAN", "starting_structure": "a calculated one from the Alexandria database"}, "values": {"plasma_frequency_eV": 0.69, "rms_fermi_velocity_1e5_m_per_s": 1.3, "resistivity_times_mean_free_path_1e-16_ohm_m2": 147, "lowest_plasma_frequency_eV": 0.63, "highest_plasma_frequency_eV": 0.72, "resistivity_times_mean_free_path_along_best_axis_1e-16_ohm_m2": 138, "resistivity_times_mean_free_path_along_worst_axis_1e-16_ohm_m2": 167}, "ground_state": {"method": "r²SCAN", "program": "dft", "energy_above_hull_meV_per_atom": null, "magnetic_order": "antiferromagnetic"}, "notes_on_the_results": {"notes": ["The plasma frequency is 0.72 eV in the ab plane and 0.63 along c, with a root mean square of 0.69. On their own k-mesh, these sums have 0.44 states per eV and atom at the Fermi level.", "The resistivity times λ is 138 × 10⁻¹⁶ Ω m² in the ab plane and 167 along c, with a harmonic mean of 147.", "The remaining notes are on the crystal's structure and ground state.", "The spin density's absolute value adds up to 1.85 μB per formula unit, and the moments within atomic spheres, without their signs, to 0.10. Before it's relaxed, this state lies 4.6 meV per atom below the one without spin, and 4.6 on a finer k-mesh. Another pattern of the spins is too close in energy to rank, so the pattern is in doubt, and with it the bands near the Fermi level. DFT often gives a metal weak moments that the real one lacks, so this one's may not be real.", "The lowest ferrimagnetic state lies 2.4 meV per atom above this one, with the full k-points and before either is relaxed.", "The energy above the hull has no value, since the competing phases weren't searched for spins that no one atom holds, which could lower them too. The crystal's state without spin lies at least 99 meV per atom above the hull, by our list of measured and predicted phases in the same method, and perhaps much more. Another structure of this formula, one from Alexandria in space group P2_1/m, lies 71 meV per atom below the crystal's state without spin."]}, "run_times": {"this_property": ["r²SCAN single point with band energies, 2 runs (12 atoms, 256 k-points, spin-polarised): 8.2 min (bands at 84 k-points) and 9.2 min (bands at 26 k-points) on 4 vCPUs (Intel Xeon).", "r²SCAN single point with band energies, 5 runs (12 atoms, 256 k-points, spin-polarised): from 3.5 min (bands at 320 k-points) to 15 min (bands at 176 k-points) on 16 vCPUs (Intel Xeon), summing to 32 min.", "BoltzTraP2, band interpolation and Boltzmann transport, 4 runs (12 atoms, 16 bands): from 3 s (26 irreducible k-points) to 5 s (534 irreducible k-points) on 4 vCPUs, summing to 15 s.", "Together these used 9.7 vCPU-hours."]}}